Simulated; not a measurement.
{"formula": "Sr2CdGe2OS6", "space_group": "P-42_1m", "property": "an insulator's band gap by Slater's half-occupation idea, a semilocal stand-in for GW", "method": {"name": "the DFT-1/2 method, starting from the crystal as relaxed in r²SCAN", "program": "VASP 6.6.1; Quantum ESPRESSO 7.5 for the free atoms' tabulated potentials", "run_in": "PBEsol-1/2", "in_general": "Ferreira, Marques and Teles's method (2008) adds to PBEsol the change in an atom's potential on losing half an electron, cut off to give the widest gap. It is self-consistent, without spin–orbit coupling. Against Tran and Blaha's measured gaps (2017), ours average 0.3 eV too wide for 32 semiconductors (at worst 1.0), and too narrow for five wide-gap oxides (0.5), seven wide-gap halides (1.0), and copper(I) oxide and halides (0.9). Quantum ESPRESSO's atomic code gives that change in the potential, and VASP the levels. Our own scripts trim the change, add it to the PAW data, choose the shells and radii, and find the band edges.", "caveats": ["Its base functional and its rule for d shells were kept here partly because the alternatives overshot measured gaps further, and this crystal may have been among those compared."]}, "values": {"band_gap_in_PBEsol-1/2_in_eV": 3.35, "excess_of_the_least_direct_gap_over_the_band_gap_in_PBEsol-1/2_in_eV": 0.06}, "structure": {"cell": {"a": 9.665, "c": 6.24}, "sites": [["Sr", "4e", 0.1558, 0.6558, 0.4875], ["Cd", "2a", 0, 0, 0], ["Ge", "4e", 0.3762, 0.8762, 0.0951], ["O", "2c", 0, 0.5, 0.788], ["S", "4e", 0.3664, 0.8664, 0.7507], ["S", "8f", 0.0623, 0.1848, 0.7345]], "relaxed_in": "r²SCAN", "starting_structure": "a measured one from the Crystallography Open Database"}, "notes_on_the_results": {"notes": ["Band gap in PBEsol-1/2, by VASP, on the structure that r²SCAN gave: 3.35 eV, indirect, from Z to Γ. The least direct gap is 3.42 eV, at Γ.", "In plain PBEsol, the valence top's projection on the atoms' orbitals is 88% S p. Half an electron was taken from S 3p.", "The radius was scanned on a coarser k-mesh, where plain PBEsol gives a gap of 2.30 eV. With S 3p's potential cut off at 1.57, 1.83 and 2.14 Å, the gap is 3.17, 3.35 and 3.21 eV, so 1.85 Å was taken, at the peak of a curve through those.", "With the correction, the projection is 87% S p at the valence top, and 35% Ge s, 23% S p, 17% S s and 10% Cd s at the conduction bottom.", "Band gap in r²SCAN itself, by our DFT code in the ground state: 2.90 eV, indirect, from Z to Γ."]}, "run_times": {"this_calculation": ["VASP, PBEsol-1/2 ground state and band-edge search, with the coarser runs that choose the correction (24 atoms, 16 k-points): 27 min on 16 vCPUs (AMD EPYC)."]}}